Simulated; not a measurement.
{"formula": "NiPd3", "space_group": "P6_3/mmc", "property": "magnetic ground state among collinear orders", "method": {"name": "r²SCAN", "program": "dft", "known_error": "On metals of V to Ni other than oxides and halides in our tests, it told rightly whether a magnet has a net moment or is an antiferromagnet in 82 of 96, made strong magnets' net moments 14% too large on average, and gave moments to 13 of 22 that have no magnetic order. Its competing phases and elements may have used any of our builds. Put on one zero, their energies agreed within 0.13 meV per atom in nine of ten, but about one magnetic run in fifty ended in another state."}, "notes": ["The moments are spins alone, and a site's is that within a sphere whose radius is about 0.4 of its atom's shortest bond.", "Moments that are too large can reverse the polarisation's sign, as they do in iron.", "In our tests r²SCAN made most magnetic metals' net moments too large, a few by over half. A weak moment can be several times too large, and even a large one may not be real."], "caution": "Some of these results are doubtful; see the notes after them.", "structure": {"cell": {"a": 5.449, "c": 4.414}, "sites": [["Ni", "2c", "1/3", "2/3", 0.25], ["Pd", "6h", 0.8306, 0.6612, 0.25]], "relaxed_in": "r²SCAN", "starting_structure": "a calculated one from the Open Quantum Materials Database"}, "values": {"magnetic_order": "ferromagnetic", "kind_of_order_is_decided_in_this_method": true, "net_moment_μB_per_formula_unit": 2.11, "magnetisation_T": 0.43, "site_moments_μB": {"Ni": 1.24, "Pd": 0.32}, "spin_polarisation_at_fermi_level_percent": -71, "list_of_orders_from_another_structure_or_filling": [{"order": "parallel spins", "energy_meV_per_magnetic_atom": 0}, {"order": "spins opposed in half of the Ni–Ni pairs at 3.84 Å and none at 5.39 Å", "energy_meV_per_magnetic_atom": 10.9}, {"order": "spins opposed in 1/3 of the Ni–Ni pairs at 3.84 Å and 2/3 at 5.39 Å", "energy_meV_per_magnetic_atom": 24}, {"order": "spins opposed in 2/3 of the Ni–Ni pairs at 3.84 Å and 2/3 at 5.39 Å", "energy_meV_per_magnetic_atom": 25}, {"order": "spins opposed in all of the Ni–Ni pairs at 3.84 Å and none at 5.39 Å", "energy_meV_per_magnetic_atom": 79}]}, "ground_state": {"method": "r²SCAN", "program": "dft", "energy_above_hull_meV_per_atom": 58}, "notes_on_the_results": {"notes": ["By their coarse meshes of k-points, the list's energies can be several meV off.", "The runs in the list of orders had another structure, spin state or filling of the orbitals than the ground state, so their energies don't measure the coupling of its spins.", "The polarisation is averaged over about 0.1 eV, and is negative since it favours the minority spin.", "The crystal lies 58 meV per atom above another structure of this formula, one built by analogy with a form of NiPdPt₂, in space group P4/mmm.", "This is the lowest state found from eight collinear starts. The list's distances and energies, per Ni, are from rougher runs with fewer k-points, on the structure to which parallel spins first relaxed. With the two compared states relaxed and with the full k-points, the best other state lies 43 meV per Ni higher. The list leaves out further states, from +46 up.", "Parallel spins gain 57 meV per Ni by a distortion that changes the crystal's symmetry, to which an opposed order led, and the comparison allows for that.", "A distortion to a lower symmetry shifts atoms by up to 0.05 Å, which is averaged out in the structure that is given."]}}